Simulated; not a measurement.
{"pair": "Sb–La", "atomic_numbers": [51, 57], "series": ["Short-range repulsion between Sb and another atom", "Short-range repulsion between La and another atom"], "about": "The energy of two neutral atoms as they're pushed together, over that of the separate atoms in the same method. It sets how an ion scatters and slows in plasma etching, sputtering and implantation. Each value is that of the lowest electronic state found with the nuclei at rest. A real collision can be too fast to stay in that state, and can eject electrons, and in a solid the neighbours change the last few eV.", "method": "All-electron calculations in PySCF, spin-unrestricted, with scalar relativity (spin-free X2C), Gaussian nuclei, density fitting and no spin–orbit coupling. The basis is Dyall's uncontracted all-electron triple-zeta one, to which we added even-tempered diffuse functions, and d and f functions in its gaps. It has no counterpoise correction. Of the functionals, r²SCAN is the main one, and only ωB97M-V has a term for dispersion.", "search": "At each distance r²SCAN searched the spins and the numbers of filled σ, π, δ and φ orbitals, in the like double-zeta basis, with real orbitals and the symmetry C2v. It moved one electron at a time, tried the neighbouring distances' configurations and orbitals, and tried opposite spins on the two atoms. The other methods ranked up to twelve of its configurations within 2 eV of its lowest, in that basis. Its own lowest few and each of theirs were then run in the triple-zeta basis, where each method gives its lowest. They all start from r²SCAN's orbitals, so they can miss a state that it puts higher or lacks, as where Hartree–Fock would part the two spins further, or slide into another of the same symmetry. No solution's stability was tested, so one may be a saddle point, and too high. For each free atom, up to eight within 2 eV were run in every method. A d-block atom was also run from every high-spin filling of its s and d orbitals, and of their hybrids. Under about 100 eV, Hartree–Fock then made a like search of its own for the pair, and gives the lower of its two results. MP2 and CCSD(T) weren't run on that search's states.", "correlated_methods": "CCSD(T) is unrestricted MP2 in the triple-zeta basis, plus the difference between CCSD(T) and MP2 in the double-zeta one, without its highest empty orbitals. For the pair it's the lowest over the configurations that are lowest in r²SCAN, ωB97M-V or MP2. A run with an amplitude over 0.6 has broken down, and isn't counted, for the pair or for an atom. CCSD(T) also needs the same Hartree–Fock determinant in both bases. So under 100 eV it isn't given where a jump in the difference between their MP2 correlation energies suggests otherwise, as at about 0.2% of points. MP2 and CCSD(T) correlate the outer 26 of the 108 electrons, and are given only at distances where a gap still lies between those and the rest. In MP2 tests of four heavy pairs that freeze shallow shells, that raised the repulsion by up to 4% at 20 to 110 eV, and by up to 16% at a few eV.", "formulas": "ZBL, Kr–C and Molière aren't calculations of this pair. They're the general screened Coulomb formulas that simulators of sputtering and implantation use, with the last two on Firsov's screening length, as in SDTrimSP's manual (Mutzke et al., report IPP 2019-02).", "numerical_checks": "A sample of 89 pairs was searched again, about twice as widely. Atoms with open d shells are the hardest to search, and there is one such atom in 39 of those pairs, and two in 14. Of the sample's 1845 distances, the second search was over 0.05 eV lower at 5 (at worst by 0.08 eV, for Mg–La at 2.2 Å, or 4% of its energy of 2.11 eV), and the first at 4 (at worst by 0.12 eV, for Br–Zr at 2 Å, or 7.1% of its energy of -1.67 eV). At 24 test geometries of 12 pairs, a much finer grid, exact integrals on the same density, and dropping fewer nearly dependent functions each moved r²SCAN's repulsion by at most 0.004 eV, and at most 0.7%.", "lab_check": "This sort of pair hasn't been checked against measurements, which we have only for pairs of noble gases. Pairs of noble gases missed our check against 26 curves of 14 pairs, which were fitted to the scattering of fast beams between 1954 and 1974, and mostly come from one review (Leonas, Sov. Phys. Usp. 15, 266 (1973)). At the middles of those curves, from 0.4 to 78 eV, r²SCAN's closest approach is off by a mean 5.4% (the mark was 5%, the signed mean is +3.7% and the worst 13%), CCSD(T)'s by 5.4% and the ZBL formula's by 9.7%. In its changes between pairs, of a mean 0.61 Å, r²SCAN is off by 21% (the mark was a third), with the right sign in 219 of the 222 over 0.1 Å.", "doubts": ["CCSD(T) puts the free La atom's configuration that is lowest in r²SCAN 0.4 eV over another. So the two methods' curves end in unlike atoms, and r²SCAN's last few eV are less sure, as are the formulas' errors against them.", "Some of these results are doubtful; see the notes after them."], "free_atoms_in_r²SCAN": {"Sb": {"spin": 3, "highest_filled_level_eV": -5.83}, "La": {"spin": 3, "highest_filled_level_eV": -2.94, "spin_in_other_methods": {"LDA": 1, "PBE0": 1, "ωB97M-V": 1, "MP2": 1, "CCSD(T)": 1}}}, "energies_eV": [{"distance_Å": 0.35, "r²SCAN": 10249.8, "LDA": 10222.5, "PBE0": 10245.2, "ωB97M-V": 10251.0, "Hartree–Fock": 10271.2, "ZBL": 10816.2, "Kr–C": 9844.2, "Molière": 11216.9}, {"distance_Å": 0.4, "r²SCAN": 7135.0, "LDA": 7109.4, "PBE0": 7131.3, "ωB97M-V": 7136.6, "Hartree–Fock": 7160.8, "ZBL": 7440.9, "Kr–C": 6715.0, "Molière": 8003.7}, {"distance_Å": 0.45, "r²SCAN": 5102.3, "LDA": 5080.2, "PBE0": 5099.8, "ωB97M-V": 5104.5, "Hartree–Fock": 5128.2, "MP2": 5117.3, "CCSD(T)": 5120.5, "ZBL": 5264.1, "Kr–C": 4704.7, "Molière": 5831.7}, {"distance_Å": 0.5, "r²SCAN": 3734.1, "LDA": 3715.2, "PBE0": 3732.8, "ωB97M-V": 3736.7, "Hartree–Fock": 3760.5, "MP2": 3748.6, "CCSD(T)": 3752.1, "ZBL": 3809.4, "Kr–C": 3369.9, "Molière": 4314.8}, {"distance_Å": 0.6, "r²SCAN": 2047.2, "LDA": 2031.8, "PBE0": 2047.5, "ωB97M-V": 2051.1, "Hartree–Fock": 2075.0, "MP2": 2057.5, "CCSD(T)": 2062.9, "ZBL": 2102.6, "Kr–C": 1822.5, "Molière": 2440.7}, {"distance_Å": 0.7, "r²SCAN": 1224.7, "LDA": 1212.0, "PBE0": 1224.8, "ωB97M-V": 1227.7, "Hartree–Fock": 1249.7, "MP2": 1232.2, "CCSD(T)": 1237.3, "ZBL": 1223.4, "Kr–C": 1039.5, "Molière": 1423.3}, {"distance_Å": 0.8, "r²SCAN": 772.6, "LDA": 761.9, "PBE0": 772.8, "ωB97M-V": 775.3, "Hartree–Fock": 792.3, "MP2": 779.8, "CCSD(T)": 783.1, "ZBL": 740.4, "Kr–C": 615.9, "Molière": 847.9}, {"distance_Å": 0.9, "r²SCAN": 492.2, "LDA": 484.4, "PBE0": 492.4, "ωB97M-V": 494.4, "Hartree–Fock": 507.3, "MP2": 498.2, "CCSD(T)": 500.3, "ZBL": 462.3, "Kr–C": 375.2, "Molière": 513.2}, {"distance_Å": 1.0, "r²SCAN": 319.0, "LDA": 312.8, "PBE0": 319.0, "ωB97M-V": 320.2, "Hartree–Fock": 331.1, "MP2": 323.3, "CCSD(T)": 324.8, "ZBL": 296.3, "Kr–C": 233.2, "Molière": 314.6}, {"distance_Å": 1.1, "r²SCAN": 212.5, "LDA": 207.5, "PBE0": 212.6, "ωB97M-V": 213.5, "Hartree–Fock": 222.9, "MP2": 216.2, "CCSD(T)": 217.4, "ZBL": 194.3, "Kr–C": 147.2, "Molière": 194.8}, {"distance_Å": 1.2, "r²SCAN": 145.6, "LDA": 141.5, "PBE0": 145.7, "ωB97M-V": 146.3, "Hartree–Fock": 154.1, "MP2": 148.4, "CCSD(T)": 149.5, "ZBL": 130.1, "Kr–C": 93.97, "Molière": 121.6}, {"distance_Å": 1.3, "r²SCAN": 101.5, "LDA": 97.9, "PBE0": 101.5, "ωB97M-V": 102.0, "Hartree–Fock": 108.7, "MP2": 103.5, "CCSD(T)": 104.6, "ZBL": 88.74, "Kr–C": 60.54, "Molière": 76.44}, {"distance_Å": 1.4, "r²SCAN": 71.02, "LDA": 67.77, "PBE0": 70.95, "ωB97M-V": 71.37, "Hartree–Fock": 77.23, "MP2": 72.45, "CCSD(T)": 73.44, "ZBL": 61.57, "Kr–C": 39.29, "Molière": 48.34}, {"distance_Å": 1.5, "r²SCAN": 49.46, "LDA": 46.56, "PBE0": 49.38, "ωB97M-V": 49.75, "Hartree–Fock": 54.86, "MP2": 50.52, "CCSD(T)": 51.45, "ZBL": 43.37, "Kr–C": 25.65, "Molière": 30.73}, {"distance_Å": 1.6, "r²SCAN": 33.99, "LDA": 31.46, "PBE0": 33.99, "ωB97M-V": 34.41, "Hartree–Fock": 38.76, "MP2": 34.84, "CCSD(T)": 35.62, "ZBL": 30.99, "Kr–C": 16.83, "Molière": 19.62}, {"distance_Å": 1.8, "r²SCAN": 15.33, "LDA": 13.23, "PBE0": 15.32, "ωB97M-V": 15.59, "Hartree–Fock": 19.27, "MP2": 15.78, "CCSD(T)": 16.46, "ZBL": 16.39, "Kr–C": 7.335, "Molière": 8.09}, {"distance_Å": 2.0, "r²SCAN": 5.482, "LDA": 3.689, "PBE0": 5.395, "ωB97M-V": 5.667, "Hartree–Fock": 8.808, "MP2": 5.729, "CCSD(T)": 6.278, "ZBL": 9.013, "Kr–C": 3.238, "Molière": 3.377}, {"distance_Å": 2.2, "r²SCAN": 0.46, "LDA": -1.061, "PBE0": 0.408, "ωB97M-V": 0.587, "Hartree–Fock": 3.567, "MP2": 0.565, "CCSD(T)": 1.124, "ZBL": 5.105, "Kr–C": 1.444, "Molière": 1.424}, {"distance_Å": 2.4, "r²SCAN": -1.964, "LDA": -3.311, "PBE0": -1.988, "ωB97M-V": -1.721, "Hartree–Fock": 1.046, "MP2": -1.96, "CCSD(T)": -1.454, "ZBL": 2.956, "Kr–C": 0.65, "Molière": 0.605}, {"distance_Å": 2.6, "r²SCAN": -2.836, "LDA": -4.084, "PBE0": -2.843, "ωB97M-V": -2.509, "Hartree–Fock": -0.034, "MP2": -2.931, "CCSD(T)": -2.49, "ZBL": 1.74, "Kr–C": 0.294, "Molière": 0.259}], "closest_approach": {"about": "The turning point of a head-on collision with that energy in the centre-of-mass frame, by interpolating each method's energies.", "values": [{"energy_eV": 1, "distance_Å": {"r²SCAN": 2.17, "LDA": 2.095, "PBE0": 2.167, "ωB97M-V": 2.176, "Hartree–Fock": 2.405, "MP2": 2.176, "CCSD(T)": 2.207, "ZBL": 2.814, "Kr–C": 2.292, "Molière": 2.282}, "formulas'_errors_in_%_of_r²SCAN's_distance": {"ZBL": 29.7, "Kr–C": 5.6, "Molière": 5.2}, "of_the_methods_but_Hartree–Fock": {"spread_in_%_of_r²SCAN's_distance": 5.2, "against_ZBL": "all stop the atoms closer together"}}, {"energy_eV": 3, "distance_Å": {"r²SCAN": 2.082, "LDA": 2.022, "PBE0": 2.079, "ωB97M-V": 2.087, "Hartree–Fock": 2.234, "MP2": 2.088, "CCSD(T)": 2.11, "ZBL": 2.394, "Kr–C": 2.019, "Molière": 2.027}, "formulas'_errors_in_%_of_r²SCAN's_distance": {"ZBL": 15.0, "Kr–C": -3.0, "Molière": -2.6}, "of_the_methods_but_Hartree–Fock": {"spread_in_%_of_r²SCAN's_distance": 4.3, "against_ZBL": "all stop the atoms closer together"}}, {"energy_eV": 10, "distance_Å": {"r²SCAN": 1.892, "LDA": 1.854, "PBE0": 1.891, "ωB97M-V": 1.896, "Hartree–Fock": 1.969, "MP2": 1.899, "CCSD(T)": 1.911, "ZBL": 1.964, "Kr–C": 1.725, "Molière": 1.752}, "formulas'_errors_in_%_of_r²SCAN's_distance": {"ZBL": 3.8, "Kr–C": -8.8, "Molière": -7.4}, "of_the_methods_but_Hartree–Fock": {"spread_in_%_of_r²SCAN's_distance": 3.0, "against_ZBL": "all stop the atoms closer together"}}, {"energy_eV": 30, "distance_Å": {"r²SCAN": 1.633, "LDA": 1.612, "PBE0": 1.633, "ωB97M-V": 1.636, "Hartree–Fock": 1.674, "MP2": 1.639, "CCSD(T)": 1.646, "ZBL": 1.61, "Kr–C": 1.463, "Molière": 1.505}, "formulas'_errors_in_%_of_r²SCAN's_distance": {"ZBL": -1.4, "Kr–C": -10.4, "Molière": -7.8}, "of_the_methods_but_Hartree–Fock": {"spread_in_%_of_r²SCAN's_distance": 2.1, "against_ZBL": "all stop the atoms farther apart"}}, {"energy_eV": 100, "distance_Å": {"r²SCAN": 1.304, "LDA": 1.294, "PBE0": 1.304, "ωB97M-V": 1.306, "Hartree–Fock": 1.324, "MP2": 1.31, "CCSD(T)": 1.313, "ZBL": 1.268, "Kr–C": 1.186, "Molière": 1.242}, "formulas'_errors_in_%_of_r²SCAN's_distance": {"ZBL": -2.7, "Kr–C": -9.1, "Molière": -4.8}, "of_the_methods_but_Hartree–Fock": {"spread_in_%_of_r²SCAN's_distance": 1.4, "against_ZBL": "all stop the atoms farther apart"}}, {"energy_eV": 300, "distance_Å": {"r²SCAN": 1.015, "LDA": 1.01, "PBE0": 1.015, "ωB97M-V": 1.016, "Hartree–Fock": 1.024, "MP2": 1.018, "CCSD(T)": 1.019, "ZBL": 0.997, "Kr–C": 0.947, "Molière": 1.01}, "formulas'_errors_in_%_of_r²SCAN's_distance": {"ZBL": -1.7, "Kr–C": -6.7, "Molière": -0.5}, "of_the_methods_but_Hartree–Fock": {"spread_in_%_of_r²SCAN's_distance": 0.9, "against_ZBL": "all stop the atoms farther apart"}}, {"energy_eV": 1000, "distance_Å": {"r²SCAN": 0.743, "LDA": 0.741, "PBE0": 0.743, "ωB97M-V": 0.744, "Hartree–Fock": 0.748, "MP2": 0.745, "CCSD(T)": 0.746, "ZBL": 0.739, "Kr–C": 0.707, "Molière": 0.768}, "formulas'_errors_in_%_of_r²SCAN's_distance": {"ZBL": -0.5, "Kr–C": -4.8, "Molière": 3.3}, "of_the_methods_but_Hartree–Fock": {"spread_in_%_of_r²SCAN's_distance": 0.7, "against_ZBL": "all stop the atoms farther apart"}}, {"energy_eV": 3000, "distance_Å": {"r²SCAN": 0.535, "LDA": 0.534, "PBE0": 0.535, "ωB97M-V": 0.535, "Hartree–Fock": 0.537, "MP2": 0.536, "CCSD(T)": 0.536, "ZBL": 0.539, "Kr–C": 0.518, "Molière": 0.563}, "formulas'_errors_in_%_of_r²SCAN's_distance": {"ZBL": 0.7, "Kr–C": -3.2, "Molière": 5.2}, "of_the_methods_but_Hartree–Fock": {"spread_in_%_of_r²SCAN's_distance": 0.4, "against_ZBL": "all stop the atoms closer together"}}]}, "momentum_transfer_cross_section": {"about": "The classical scattering integral of 1 − cos θ over the impact area, at that energy in the centre-of-mass frame, by our own quadrature. A calculated curve counts only where it's positive, so the pair's attraction is left out. The nuclear stopping is the energy that the moving atom loses to one at rest, integrated over the impact area, and so is that area times half its loss in a head-on collision. It's for the elements' mean masses, and leaves out electronic stopping.", "values": [{"energy_eV": 100, "area_Å²": {"r²SCAN": 6.25, "LDA": 6.14, "PBE0": 6.24, "ωB97M-V": 6.26, "Hartree–Fock": 6.44, "MP2": 6.3, "CCSD(T)": 6.33, "ZBL": 5.82, "Kr–C": 5.01, "Molière": 5.43}, "formulas'_errors_in_%_of_r²SCAN's_area": {"ZBL": -6.9, "Kr–C": -19.7, "Molière": -13.1}, "nuclear_stopping": {"Sb on La": {"energy_in_the_laboratory_eV": 188, "eV_Å²": {"r²SCAN": 583.0, "ZBL": 543.0}}, "La on Sb": {"energy_in_the_laboratory_eV": 214, "eV_Å²": {"r²SCAN": 666.0, "ZBL": 620.0}}}}, {"energy_eV": 300, "area_Å²": {"r²SCAN": 3.86, "LDA": 3.82, "PBE0": 3.86, "ωB97M-V": 3.87, "Hartree–Fock": 3.94, "MP2": 3.89, "CCSD(T)": 3.9, "ZBL": 3.66, "Kr–C": 3.28, "Molière": 3.68}, "formulas'_errors_in_%_of_r²SCAN's_area": {"ZBL": -5.1, "Kr–C": -15.1, "Molière": -4.7}, "nuclear_stopping": {"Sb on La": {"energy_in_the_laboratory_eV": 563, "eV_Å²": {"r²SCAN": 1080.0, "ZBL": 1030.0}}, "La on Sb": {"energy_in_the_laboratory_eV": 642, "eV_Å²": {"r²SCAN": 1230.0, "ZBL": 1170.0}}}}, {"energy_eV": 1000, "area_Å²": {"r²SCAN": 2.13, "LDA": 2.12, "PBE0": 2.13, "ωB97M-V": 2.14, "Hartree–Fock": 2.16, "MP2": 2.15, "CCSD(T)": 2.15, "ZBL": 2.08, "Kr–C": 1.89, "Molière": 2.21}, "formulas'_errors_in_%_of_r²SCAN's_area": {"ZBL": -2.8, "Kr–C": -11.2, "Molière": 3.6}, "nuclear_stopping": {"Sb on La": {"energy_in_the_laboratory_eV": 1877, "eV_Å²": {"r²SCAN": 1990.0, "ZBL": 1940.0}}, "La on Sb": {"energy_in_the_laboratory_eV": 2141, "eV_Å²": {"r²SCAN": 2270.0, "ZBL": 2210.0}}}}, {"energy_eV": 3000, "area_Å²": {"r²SCAN": 1.14, "LDA": 1.13, "PBE0": 1.14, "ωB97M-V": 1.14, "Hartree–Fock": 1.14, "MP2": 1.14, "CCSD(T)": 1.14, "ZBL": 1.14, "Kr–C": 1.05, "Molière": 1.25}, "formulas'_errors_in_%_of_r²SCAN's_area": {"ZBL": 0.9, "Kr–C": -7.1, "Molière": 10.3}, "nuclear_stopping": {"Sb on La": {"energy_in_the_laboratory_eV": 5630, "eV_Å²": {"r²SCAN": 3180.0, "ZBL": 3210.0}}, "La on Sb": {"energy_in_the_laboratory_eV": 6422, "eV_Å²": {"r²SCAN": 3630.0, "ZBL": 3660.0}}}}]}, "electronic_states": {"about": "In r²SCAN. The screening is the energy as a share of the bare nuclei's repulsion. The spin is the excess of electrons with one spin over those with the other, or 2S. Where S² is well over S(S + 1), the determinant mixes several spin states, and its spin needn't be the true ground state's. Other methods' spins are given where their lowest configuration's differs. A dipole is positive if the second atom's end is. The next configuration's energy is over the lowest's, and is given only where one that was run lies within 1 eV. It has to differ in its numbers of σ, π, δ or φ electrons, or of doubly filled orbitals.", "values": [{"distance_Å": 0.35, "screening": 0.0857, "electrons": "39 σ, 44 π, 21 δ, 4 φ", "spin": 2, "S²": 2.01, "highest_filled_level_eV": -3.4, "dipole_D": 1.57, "next_configuration_eV": 0.21, "starts_tried": 19}, {"distance_Å": 0.4, "screening": 0.0682, "electrons": "38 σ, 46 π, 20 δ, 4 φ", "spin": 2, "S²": 2.01, "highest_filled_level_eV": -3.53, "dipole_D": 1.13, "starts_tried": 10}, {"distance_Å": 0.45, "screening": 0.0549, "electrons": "38 σ, 46 π, 20 δ, 4 φ", "spin": 2, "S²": 2.01, "highest_filled_level_eV": -4.34, "dipole_D": 1.38, "starts_tried": 11}, {"distance_Å": 0.5, "screening": 0.0446, "electrons": "38 σ, 46 π, 20 δ, 4 φ", "spin": 2, "S²": 2.01, "highest_filled_level_eV": -6.66, "dipole_D": 0.11, "starts_tried": 16}, {"distance_Å": 0.6, "screening": 0.0293, "electrons": "40 σ, 45 π, 20 δ, 3 φ", "spin": 2, "S²": 2.0, "highest_filled_level_eV": -4.63, "dipole_D": 1.76, "spin_in_other_methods": {"PBE0": 4, "ωB97M-V": 4, "Hartree–Fock": 4, "MP2": 0, "CCSD(T)": 4}, "next_configuration_eV": 0.04, "starts_tried": 27}, {"distance_Å": 0.7, "screening": 0.0205, "electrons": "40 σ, 48 π, 20 δ", "spin": 0, "S²": 0.0, "highest_filled_level_eV": -5.19, "dipole_D": -0.16, "next_configuration_eV": 0.04, "starts_tried": 22}, {"distance_Å": 0.8, "screening": 0.0148, "electrons": "43 σ, 46 π, 19 δ", "spin": 4, "S²": 6.01, "highest_filled_level_eV": -3.56, "dipole_D": -0.17, "spin_in_other_methods": {"LDA": 2, "Hartree–Fock": 6, "MP2": 2}, "next_configuration_eV": 0.02, "starts_tried": 32}, {"distance_Å": 0.9, "screening": 0.0106, "electrons": "43 σ, 47 π, 18 δ", "spin": 6, "S²": 12.0, "highest_filled_level_eV": -3.32, "dipole_D": 1.34, "next_configuration_eV": 0.42, "starts_tried": 30}, {"distance_Å": 1.0, "screening": 0.00762, "electrons": "43 σ, 48 π, 17 δ", "spin": 2, "S²": 2.01, "highest_filled_level_eV": -3.12, "dipole_D": 2.07, "next_configuration_eV": 0.44, "starts_tried": 24}, {"distance_Å": 1.1, "screening": 0.00558, "electrons": "42 σ, 48 π, 18 δ", "spin": 2, "S²": 2.01, "highest_filled_level_eV": -2.59, "dipole_D": 3.46, "next_configuration_eV": 0.61, "starts_tried": 19}, {"distance_Å": 1.2, "screening": 0.00417, "electrons": "42 σ, 48 π, 18 δ", "spin": 2, "S²": 2.01, "highest_filled_level_eV": -2.94, "dipole_D": 4.6, "next_configuration_eV": 0.7, "starts_tried": 49}, {"distance_Å": 1.3, "screening": 0.00315, "electrons": "42 σ, 48 π, 18 δ", "spin": 2, "S²": 2.01, "highest_filled_level_eV": -2.86, "dipole_D": 5.18, "next_configuration_eV": 0.66, "starts_tried": 48}, {"distance_Å": 1.4, "screening": 0.00238, "electrons": "42 σ, 48 π, 18 δ", "spin": 2, "S²": 2.01, "highest_filled_level_eV": -2.6, "dipole_D": 5.16, "next_configuration_eV": 0.53, "starts_tried": 47}, {"distance_Å": 1.5, "screening": 0.00177, "electrons": "42 σ, 48 π, 18 δ", "spin": 2, "S²": 2.01, "highest_filled_level_eV": -2.75, "dipole_D": 3.89, "starts_tried": 48}, {"distance_Å": 1.6, "screening": 0.0013, "electrons": "43 σ, 48 π, 17 δ", "spin": 2, "S²": 2.01, "highest_filled_level_eV": -3.12, "dipole_D": 1.89, "next_configuration_eV": 0.19, "starts_tried": 52}, {"distance_Å": 1.8, "screening": 0.000659, "electrons": "43 σ, 48 π, 17 δ", "spin": 2, "S²": 2.01, "highest_filled_level_eV": -2.78, "dipole_D": 3.08, "next_configuration_eV": 0.05, "starts_tried": 48}, {"distance_Å": 2.0, "screening": 0.000262, "electrons": "44 σ, 48 π, 16 δ", "spin": 2, "S²": 2.01, "highest_filled_level_eV": -3.31, "dipole_D": 2.16, "next_configuration_eV": 0.45, "starts_tried": 43}, {"distance_Å": 2.2, "screening": 2.42e-05, "electrons": "44 σ, 48 π, 16 δ", "spin": 0, "S²": 0.0, "highest_filled_level_eV": -3.17, "dipole_D": 5.44, "spin_in_other_methods": {"Hartree–Fock": 2}, "next_configuration_eV": 0.23, "starts_tried": 41}, {"distance_Å": 2.4, "screening": -0.000113, "electrons": "44 σ, 48 π, 16 δ", "spin": 0, "S²": 0.0, "highest_filled_level_eV": -3.53, "dipole_D": 6.66, "spin_in_other_methods": {"Hartree–Fock": 2}, "next_configuration_eV": 0.49, "starts_tried": 40}, {"distance_Å": 2.6, "screening": -0.000176, "electrons": "44 σ, 48 π, 16 δ", "spin": 0, "S²": 0.0, "highest_filled_level_eV": -3.79, "dipole_D": 7.53, "next_configuration_eV": 0.59, "starts_tried": 37}]}, "convergence_with_the_basis": [{"distance_Å": 0.5, "r²SCAN_eV": {"double_zeta": 3796.8, "triple_zeta": 3734.1, "quadruple_zeta": 3702.6}, "triple_over_quadruple_in_%": 0.9}, {"distance_Å": 1.0, "r²SCAN_eV": {"double_zeta": 327.0, "triple_zeta": 319.0, "quadruple_zeta": 317.2}, "triple_over_quadruple_in_%": 0.5}, {"distance_Å": 1.6, "r²SCAN_eV": {"double_zeta": 34.38, "triple_zeta": 33.99, "quadruple_zeta": 33.62}, "triple_over_quadruple_in_%": 1.1}, {"distance_Å": 2.0, "r²SCAN_eV": {"double_zeta": 5.602, "triple_zeta": 5.482, "quadruple_zeta": 5.394}, "triple_over_quadruple_in_%": 1.6}], "against_VASP": {"about": "How close VASP's PAW files can come. These are other runs than those above: r²SCAN without spin and with Fermi smearing of 0.3 eV, for the pair and its atoms, so that both codes treat spin and occupations alike. The values are free energies. VASP had its PBE-made files, a cubic box of 11 Å and the stated cutoff. Its error is against PySCF with all electrons, and includes those of its frozen cores, its overlapping spheres, its cutoff and its box, and that of PySCF's basis. The box's reached 3.5% in tests with Cs, at 3 eV. VASP's error is given as a percentage only where the all-electron repulsion is over 3 eV. A null is a run that didn't converge or finish, as VASP's may not where its spheres overlap far.", "values": [{"distance_Å": 1.1, "all_electrons_eV": 211.9, "VASP_eV": {"Sb and La_s at 400 eV": 63.16, "Sb and La at 400 eV": 143.1, "Sb_sv_GW and La_GW at 900 eV": 207.9}, "error_in_%": {"Sb and La_s at 400 eV": -70.2, "Sb and La at 400 eV": -32.5, "Sb_sv_GW and La_GW at 900 eV": -1.9}}, {"distance_Å": 1.2, "all_electrons_eV": 145.1, "VASP_eV": {"Sb and La_s at 400 eV": 50.69, "Sb and La at 400 eV": 113.6, "Sb_sv_GW and La_GW at 900 eV": 145.1}, "error_in_%": {"Sb and La_s at 400 eV": -65.1, "Sb and La at 400 eV": -21.7, "Sb_sv_GW and La_GW at 900 eV": 0.0}}, {"distance_Å": 1.3, "all_electrons_eV": 101.0, "VASP_eV": {"Sb and La_s at 400 eV": 41.66, "Sb and La at 400 eV": 89.56, "Sb_sv_GW and La_GW at 900 eV": 100.8}, "error_in_%": {"Sb and La_s at 400 eV": -58.7, "Sb and La at 400 eV": -11.3, "Sb_sv_GW and La_GW at 900 eV": -0.1}}, {"distance_Å": 1.4, "all_electrons_eV": 70.39, "VASP_eV": {"Sb and La_s at 400 eV": 34.41, "Sb and La at 400 eV": 68.57, "Sb_sv_GW and La_GW at 900 eV": 69.89}, "error_in_%": {"Sb and La_s at 400 eV": -51.1, "Sb and La at 400 eV": -2.6, "Sb_sv_GW and La_GW at 900 eV": -0.7}}, {"distance_Å": 1.5, "all_electrons_eV": 48.72, "VASP_eV": {"Sb and La_s at 400 eV": 28.12, "Sb and La at 400 eV": 50.22, "Sb_sv_GW and La_GW at 900 eV": 48.25}, "error_in_%": {"Sb and La_s at 400 eV": -42.3, "Sb and La at 400 eV": 3.1, "Sb_sv_GW and La_GW at 900 eV": -1.0}}, {"distance_Å": 1.6, "all_electrons_eV": 33.32, "VASP_eV": {"Sb and La_s at 400 eV": 22.44, "Sb and La at 400 eV": 35.21, "Sb_sv_GW and La_GW at 900 eV": 32.97}, "error_in_%": {"Sb and La_s at 400 eV": -32.7, "Sb and La at 400 eV": 5.7, "Sb_sv_GW and La_GW at 900 eV": -1.0}}, {"distance_Å": 1.8, "all_electrons_eV": 14.55, "VASP_eV": {"Sb and La_s at 400 eV": 12.53, "Sb and La at 400 eV": 15.4, "Sb_sv_GW and La_GW at 900 eV": 14.38}, "error_in_%": {"Sb and La_s at 400 eV": -13.8, "Sb and La at 400 eV": 5.9, "Sb_sv_GW and La_GW at 900 eV": -1.2}}, {"distance_Å": 2.0, "all_electrons_eV": 4.705, "VASP_eV": {"Sb and La_s at 400 eV": 4.808, "Sb and La at 400 eV": 4.989, "Sb_sv_GW and La_GW at 900 eV": 4.658}, "error_in_%": {"Sb and La_s at 400 eV": 2.2, "Sb and La at 400 eV": 6.0, "Sb_sv_GW and La_GW at 900 eV": -1.0}}, {"distance_Å": 2.2, "all_electrons_eV": -0.328, "VASP_eV": {"Sb and La_s at 400 eV": -0.151, "Sb and La at 400 eV": -0.236, "Sb_sv_GW and La_GW at 900 eV": -0.307}}, {"distance_Å": 2.4, "all_electrons_eV": -2.688, "VASP_eV": {"Sb and La_s at 400 eV": -2.596, "Sb and La at 400 eV": -2.623, "Sb_sv_GW and La_GW at 900 eV": -2.628}}]}, "notes_on_the_results": {"doubts": ["At 0.9 Å a coupled-cluster amplitude is over 0.25, so one determinant describes the pair poorly, and MP2 and CCSD(T) are less sure there."]}, "run_times": ["a free atom's levels in PySCF, in r²SCAN and then Hartree–Fock, to choose its frozen core, 2 runs (1 atoms): 17 to 38 s each on 16 vCPUs (AMD EPYC).", "all-electron runs of a free atom in PySCF: a search of its configurations in r²SCAN, and then LDA, PBE0, ωB97M-V, Hartree–Fock, MP2 and CCSD(T), 2 runs (1 atoms): 137 to 1,109 s each on 16 vCPUs (AMD EPYC, Intel Xeon).", "all-electron runs of the pair at each distance in PySCF: a search of its configurations in r²SCAN, and then LDA, PBE0, ωB97M-V, Hartree–Fock, MP2 and CCSD(T) (2 atoms): 12,406 s on 32 vCPUs (AMD EPYC).", "a search of the pair's configurations, in all-electron Hartree–Fock in PySCF (2 atoms): 8,679 s on 32 vCPUs (AMD EPYC).", "all-electron runs of a free atom in PySCF, from each high-spin filling of its s and d orbitals: r²SCAN, LDA, PBE0, ωB97M-V, Hartree–Fock, MP2 and CCSD(T) (1 atoms): 570 s on 16 vCPUs (AMD EPYC).", "a wider search of the pair's configurations, in all-electron r²SCAN in PySCF (2 atoms): 1,720 s on 32 vCPUs (AMD EPYC).", "all-electron r²SCAN single points without spin in PySCF, of the pair and its atoms (2 atoms): 291 s on 16 vCPUs (AMD EPYC)."]}